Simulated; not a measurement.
{"formula": "In7GeIrO8", "space_group": "F-43m", "property": "point defect", "of": {"defect": "interstitial H"}, "method": {"name": "r²SCAN supercell at one k-point, searched from several starting structures in PBEsol, corrected for its size, and set against HSE06's band edges", "program": "VASP 6.6.1, with our DFT code for the band edges and the permittivity, and pydefect 0.10.1 for the correction", "known_error": "Hydrogen's levels were 0.07 eV from measured ones on average in eight semiconductors; formation energies were 0.5 eV off for Schottky and Frenkel pairs, nearly all in halides, and a like calculation of neutral oxygen vacancies was 0.8 eV off."}, "notes": ["This method can miss carriers that trap themselves on low-spin Co in its oxides, so it may miss one on Ir here, and a shallow level may in truth be deep.", "Only its likeliest places were calculated, so a lower one may have been missed. Only the nearest neighbours are listed, so longer bonds may be left out.", "The remaining notes are on the crystal's structure and ground state.", "The gap of an oxide of Zn, Cd, In or tetravalent Sn in r²SCAN is often half the real one."], "caution": "Some of these results are doubtful; see the notes after them.", "values": {"host_band_gap_eV": 1.38, "stable_charges": [1, 0], "transition_levels": [{"charges": "+1/0", "above_valence_band_eV": 1.38, "below_conduction_band_eV": 0.01, "kind": "shallow donor"}], "formation_energy_with_fermi_level_at_valence_band_top_eV": {"+1": -0.76, "0": 0.62}, "formation_energy_with_fermi_level_in_mid_gap_eV": -0.07, "growth_for_these_energies": {"favours_the_defect": "most", "chemical_potentials_from_elements_at_0_K_eV": {"H": -0.71}, "in_equilibrium_with": ["H₂ gas at 1000 K and 1 bar"]}}, "structure": {"cell": {"a": 10.162}, "sites": [["In", "4a", 0, 0, 0], ["In", "24g", 0.5007, 0.25, 0.25], ["Ge", "4b", 0.5, 0.5, 0.5], ["Ir", "4c", 0.25, 0.25, 0.25], ["O", "16e", 0.6011, 0.6011, 0.6011], ["O", "16e", 0.8796, 0.8796, 0.8796]], "relaxed_in": "r²SCAN", "starting_structure": "a calculated one from the Materials Project"}, "ground_state": {"method": "r²SCAN", "program": "our DFT code", "energy_above_hull_meV_per_atom": 0, "magnetic_order": "none"}, "notes_on_the_results": {"notes": ["Charges from +1 to −1 were calculated, in a supercell of 68 atoms whose images lie 10.2 Å apart. There, at one mean-value k-point, away from Γ, VASP relaxed 15 defect structures with PBEsol, and then, with r²SCAN, the best at each charge that the defect held. A relaxation stops, often at its first step in the second functional, once it is predicted to gain under 4 meV more in the first or 8 meV in the second, and that gain is counted. One that runs out of steps may have up to 50 meV left. The size correction (after Kumagai and Oba) uses a static permittivity of 16.5.", "Aligned by the mean electrostatic potential, HSE06's valence-band top lies 0.33 eV below r²SCAN's, and its conduction-band bottom 0.27 eV above r²SCAN's, whose gap is 0.78 eV with the supercell's settings. These values leave out spin–orbit coupling, which narrows the ground state's gap by 0.10 eV. Unless it is said below, a deep level stays put while those edges move, so its depth changes by that edge's shift.", "The level (+1/0) is shallow: no deeper state of its electron was found by a search that began in PBEsol, and a hydrogen-like model with a calculated band mass of 0.14 free-electron masses binds it by under 0.01 eV.", "At a charge of +1, it has 1 Ir at 1.58 Å.", "With the Fermi level at the valence-band top, the formation energy is 3.35 eV at a charge of −1. By these runs that charge is never stable, and in a larger cell the defect may not keep it.", "H₂ is taken as no richer than at 1000 K and 1 bar, and all else is at 0 K. Steam and hydrogen's other gaseous compounds are counted only as solids at 0 K, so in a crystal that hydrogen reduces easily the true formation energy is higher. With the Fermi level less than 0.76 eV above the valence-band top its energy is below zero, so it would form until it had pushed the Fermi level back."]}, "run_times": {"this_property": ["Our DFT code, HSE06 single point (17 atoms, 4×4×4 k-mesh): 34 s on 16 vCPUs (AMD EPYC).", "Our DFT code, r²SCAN single point with band energies (17 atoms, 4×4×4 k-mesh, bands at 4 k-points): 11 s on 4 vCPUs (AMD EPYC).", "Our DFT code, r²SCAN DFPT Γ-point phonons, permittivity and Born charges with their ground state (17 atoms, 5×5×5 k-mesh, further k-points of its own for the field's response): 2.2 min on 16 vCPUs (AMD EPYC).", "pydefect, finite-size charge corrections, 15 runs: 2 to 3 s each on 4 vCPUs (AMD EPYC), summing to 40 s.", "Its runs, timed or not, include those on the perfect crystal, and any on an element, but not those behind its hull of competing phases."]}}